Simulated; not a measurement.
{"formula": "MoRh4Pt3", "space_group": "I4/mmm", "property": "electric field gradients and quadrupole couplings", "method": {"name": "r²SCAN", "program": "dft", "known_error": "These runs use's own PAW data, which differ from the ground state's."}, "notes": ["The gradients are for atoms at rest. Vzz is the tensor's principal value of largest size. A coupling is the size of eQVzz/h, for the isotope's tabulated quadrupole moment Q (Stone, IAEA, INDC(NDS)-0833, 2021). A site's number counts its element's sites in the structure's order.", "Spin–orbit coupling is left out, which can move the gradients at and beside Pt. In our tests it moved some heavy elements' by next to nothing, and Bi's in Bi₂Se₃ by over half."], "caution": "Some of these results are doubtful; see the notes after them.", "structure": {"cell": {"a": 3.881, "c": 15.386}, "sites": [["Mo", "2a", 0, 0, 0], ["Rh", "8g", 0, 0.5, 0.1197], ["Pt", "2b", 0, 0, 0.5], ["Pt", "4e", 0, 0, 0.2544]], "relaxed_in": "r²SCAN", "starting_structure": "a calculated one from the Alexandria database"}, "values": {"sites": {"Mo": {"Vzz_1e21_V_per_m2": -0.15, "asymmetry": 0.0, "isotope": "95Mo", "quadrupole_coupling_size_MHz": 0.082, "highest_NQR_line_MHz": 0.025}, "Rh": {"Vzz_1e21_V_per_m2": 1.03, "asymmetry": 0.36}, "Pt1": {"Vzz_1e21_V_per_m2": -2.94, "asymmetry": 0.0, "Vzz_axis": "along c"}, "Pt2": {"Vzz_1e21_V_per_m2": 3.69, "asymmetry": 0.0, "Vzz_axis": "along c"}}}, "ground_state": {"method": "r²SCAN", "program": "dft", "energy_above_hull_meV_per_atom": 28, "magnetic_order": "none"}, "notes_on_the_results": {"notes": ["By Löwdin's projections in the DFT code, Pt1's d orbitals hold 8.76 electrons, and dxy + dx²−y² − (dxz + dyz)/2 − dz² is −0.01, with z along the axis of Vzz; Pt2's d orbitals hold 8.92 electrons, and dxy + dx²−y² − (dxz + dyz)/2 − dz² is −0.04, with z along the axis of Vzz. These counts move charge from anions to cations, so they compare only between sites with like neighbours, and to about 0.03 electron. A positive imbalance makes Vzz more positive, but uneven p orbitals, which aren't counted, often outweigh it.", "The gradient at Pt1 and Pt2 is what is left of large parts that cancel.", "At Mo and Rh, a coarser mesh of k-points may change the gradient by up to a quarter, or by 0.04 × 10²¹ V/m² where it is small.", "We haven't compared a gradient at Pt1 and Pt2 with measurement, so the known error doesn't cover it."]}, "run_times": {"this_property": ["r²SCAN single point with electric field gradients (8 atoms, 3,456 k-points): 76 s on 4 vCPUs (Intel Xeon).", "r²SCAN single point with electric field gradients on a coarser k-mesh as a check (8 atoms, 1,728 k-points): 32 s on 4 vCPUs (Intel Xeon).", "r²SCAN single point (8 atoms, 800 k-points): 21 s on 4 vCPUs (AMD EPYC).", "Together these used 8.6 vCPU-minutes."]}}